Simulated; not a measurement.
{"formula": "Y3Zn9Sn2", "space_group": "Immm", "property": "electric field gradients and quadrupole couplings", "method": {"name": "r²SCAN", "program": "dft", "known_error": "In our tests on 74 crystals, 83 quadrupole couplings of various elements lay typically 10% from the measured ones, and within 25% four times in five, though small ones can be far off."}, "notes": ["The gradients are for atoms at rest. Vzz is the tensor's principal value of largest size. A coupling is the size of eQVzz/h, for the isotope's tabulated quadrupole moment Q (Stone, IAEA, INDC(NDS)-0833, 2021). A site's number counts its element's sites in the structure's order.", "Spin–orbit coupling is left out, which can move the gradients at and beside Sn. In our tests it moved some heavy elements' by next to nothing, and Bi's in Bi₂Se₃ by over half."], "caution": "Some of these results are doubtful; see the notes after them.", "values": {"sites": {"Y1": {"Vzz_1e21_V_per_m2": -5.26, "asymmetry": 0.41}, "Y2": {"Vzz_1e21_V_per_m2": -3.05, "asymmetry": 0.81}, "Zn1": {"Vzz_1e21_V_per_m2": -2.35, "asymmetry": 0.72, "Vzz_axis": "along c", "isotope": "67Zn", "quadrupole_coupling_size_MHz": 6.92, "highest_NQR_line_MHz": 1.92}, "Zn2": {"Vzz_1e21_V_per_m2": -4.9, "asymmetry": 0.6, "Vzz_axis": "at 42° to its shortest bond (to Zn)", "isotope": "67Zn", "quadrupole_coupling_size_MHz": 14.5, "highest_NQR_line_MHz": 4.09}, "Zn3": {"Vzz_1e21_V_per_m2": 1.35, "asymmetry": 0.69, "Vzz_axis": "towards a neighbouring Sn", "isotope": "67Zn", "quadrupole_coupling_size_MHz": 3.97, "highest_NQR_line_MHz": 1.11}, "Sn": {"Vzz_1e21_V_per_m2": 10.9, "asymmetry": 0.23}}}, "structure": {"cell": {"a": 4.212, "b": 9.954, "c": 12.646}, "sites": [["Y", "2a", 0, 0, 0], ["Y", "4i", 0, 0, 0.307], ["Zn", "2d", 0.5, 0, 0.5], ["Zn", "8l", 0, 0.2665, 0.1582], ["Zn", "8l", 0, 0.3784, 0.3377], ["Sn", "4h", 0, 0.2091, 0.5]], "relaxed_in": "r²SCAN", "starting_structure": "a calculated one from the Alexandria database"}, "ground_state": {"method": "r²SCAN", "program": "dft", "energy_above_hull_meV_per_atom": 78, "magnetic_order": "none"}, "notes_on_the_results": {"notes": ["At Y1, Y2 and Sn, a coarser mesh of k-points may change the gradient by up to a quarter, or by 0.04 × 10²¹ V/m² where it is small.", "Where the asymmetry is near 1, Vzz's sign and axis say little."]}, "run_times": {"this_property": ["r²SCAN single point with electric field gradients, 2 runs (14 atoms): 12 s (324 k-points) and 25 s (675 k-points) on 16 vCPUs."]}}